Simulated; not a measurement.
{"formula": "Pb3Bi(PO4)3", "space_group": "Cc", "property": "relaxed structure and ground state", "method": {"name": "PBEsol", "program": "VASP 6.6.1", "in_general": "The crystal is relaxed with density functional theory in VASP, a plane-wave PAW code, using PBEsol, a GGA functional, with spin. DFT starts from a learned potential's guess (PET-MAD or PET-OMat) where that lies near the starting structure, and from the starting structure too where the guess goes far. A few collinear magnetic orders are tried wherever a moment survives, and the relaxation keeps the starting symmetry unless such an order lowers it. All this is at 0 K, for perfectly ordered crystals, without zero-point energy, spin–orbit coupling, a Hubbard U or long-range dispersion forces. VASP gives the energies, forces and stresses, and our own optimiser moves the atoms and the cell, with the stress corrected for the finite cutoff.", "caveats": ["Spin–orbit coupling, which is left out, may narrow this gap. In our tests on 266 insulators with bismuth, pooled over methods from PBE and r²SCAN to hybrids and G₀W₀, it took 0.45 eV off the gap in the median, and up to 1.7.", "The real crystal is cubic, with Pb and Bi mixed on one site. This is an ordered model of it."]}, "values": {"volume_Å3_per_atom": 14.78, "density_g_per_cm3": 6.6, "formation_energy_eV_per_atom": -1.964, "band_gap_eV": 3.71, "least_direct_gap_eV": 3.74, "magnetic_order": "none"}, "structure": {"cell": {"a": 10.404, "b": 14.69, "c": 8.998, "beta": 125.24}, "sites": [["Pb", "4a", 0, 0.0044, 0], ["Pb", "4a", 0.0785, 0.4301, 0.8598], ["Pb", "4a", 0.1082, 0.2524, 0.2075], ["Bi", "4a", 0.3299, 0.1693, 0.8552], ["P", "4a", 0.2495, 0.3702, 0.6079], ["P", "4a", 0.3125, 0.0618, 0.4831], ["P", "4a", 0.4443, 0.31, 0.2259], ["O", "4a", 0.0457, 0.1264, 0.6931], ["O", "4a", 0.0782, 0.3434, 0.4462], ["O", "4a", 0.1536, 0.0767, 0.299], ["O", "4a", 0.2541, 0.4045, 0.7727], ["O", "4a", 0.2676, 0.3347, 0.1003], ["O", "4a", 0.2882, 0.0721, 0.6384], ["O", "4a", 0.3035, 0.4459, 0.5367], ["O", "4a", 0.3525, 0.2831, 0.6618], ["O", "4a", 0.374, 0.0376, 0.0018], ["O", "4a", 0.4384, 0.1281, 0.5088], ["O", "4a", 0.4656, 0.2105, 0.1835], ["O", "4a", 0.5013, 0.3208, 0.4262]], "relaxed_in": "PBEsol", "starting_structure": "a calculated one from the Materials Project", "before_relaxation": {"space_group": "Cc", "cell": {"a": 10.587, "b": 14.959, "c": 9.133, "beta": 125.32}, "sites": [["Pb", "4a", 0, 0.0028, 0], ["Pb", "4a", 0.0849, 0.427, 0.8633], ["Pb", "4a", 0.1113, 0.2498, 0.2033], ["Bi", "4a", 0.339, 0.1659, 0.8565], ["P", "4a", 0.2539, 0.3718, 0.611], ["P", "4a", 0.3186, 0.0629, 0.4808], ["P", "4a", 0.4476, 0.31, 0.2259], ["O", "4a", 0.0512, 0.1249, 0.7032], ["O", "4a", 0.0855, 0.3457, 0.4472], ["O", "4a", 0.168, 0.0782, 0.293], ["O", "4a", 0.2547, 0.4061, 0.771], ["O", "4a", 0.2728, 0.3321, 0.095], ["O", "4a", 0.2838, 0.076, 0.6251], ["O", "4a", 0.3099, 0.4476, 0.5456], ["O", "4a", 0.3568, 0.2863, 0.668], ["O", "4a", 0.3775, 0.0361, 0.0036], ["O", "4a", 0.448, 0.1262, 0.515], ["O", "4a", 0.4724, 0.2127, 0.1838], ["O", "4a", 0.4931, 0.3193, 0.42]]}}, "notes_on_the_results": {"notes": ["Relaxed Pb₃Bi(PO₄)₃: space group Cc, 38 atoms in the primitive cell, 14.78 Å³ per atom, 6.60 g/cm³", "Neighbours: Pb1, Pb2 and Pb3 have 6 O at 2.36 to 2.74 Å [more O from 3.25 Å]. Bi has 6 O at 2.22 to 2.52 Å. P1, P2 and P3 have 4 O at 1.54 to 1.57 Å. O1, O6 and O11 have 1 P at 1.56 to 1.57 Å, 1 Pb at 2.45 to 2.74 Å and 1 Bi at 2.25 to 2.51 Å. O2 and O9 have 1 P at 1.56 to 1.57 Å, 1 Bi at 2.22 to 2.23 Å (P–O–Bi 144 to 145°) and 1 Pb at 2.69 to 2.70 Å. O3, O4, O5 and O10 have 1 P at 1.54 to 1.55 Å and 2 Pb at 2.37 to 2.67 Å. O7 and O12 have 1 P at 1.54 to 1.55 Å and 2 Pb (1 at 2.36 to 2.37 and 1 at 2.65 Å). O8 has 1 P at 1.56 Å, 1 Pb at 2.50 Å and 1 Bi at 2.52 Å. The shortest Pb–Pb distance is 3.95 Å and Pb–Bi 3.98 Å.", "Formation energy: −1.964 eV per atom, from fcc Pb (space group Fm-3m), rhombohedral Bi (space group R-3m), black P (space group Cmce; measured enthalpies usually start from red P or else from white P, which lies higher) and O₂ molecules.", "Magnetism: no moments survive from a start with parallel spins.", "Band gap (PBEsol): 3.71 eV, indirect, from the zone-boundary point k = (1, 0, −0.5) to a point near k = (0.07, 1, −0.39). At their nearest, the two edges' k-points lie 0.14 Å⁻¹ apart. The least direct gap is 3.74 eV, at a point near k = (0.93, 0, −0.53). Spin–orbit coupling, which is left out, may narrow this gap. In our tests on 266 insulators with bismuth, pooled over methods from PBE and r²SCAN to hybrids and G₀W₀, it took 0.45 eV off the gap in the median, and up to 1.7. Here k is in the reciprocal axes of the conventional cell."]}, "run_times": {"this_calculation": ["The learned potential PET-MAD, first guess at the structure, which DFT may not use (38 atoms): 12 s on 4 vCPUs (Intel Xeon).", "VASP, PBEsol single point, 2 runs (38 atoms): 2.9 min (2×2×2 k-mesh, spin-polarised, light settings) and 4.0 min (36 k-points) on 32 vCPUs.", "The learned potential PET-OMat, finite-difference Hessian to precondition DFT's relaxation (38 atoms): 15 s on 4 vCPUs (Intel Xeon).", "VASP, PBEsol relaxation (38 atoms, 2×2×2 k-mesh, 3 steps): 5.5 min on 32 vCPUs (AMD EPYC).", "VASP, PBEsol single point with band energies (38 atoms, 3×3×3 k-mesh, bands at 85 k-points): 16 min on 32 vCPUs (AMD EPYC).", "Together these used 15 vCPU-hours."]}}